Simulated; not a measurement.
{"formula": "Mg2MoO4", "space_group": "P4_122", "property": "magnetic ordering temperature, exchange couplings and magnons", "method": {"name": "r²SCAN linear response, with a classical Monte Carlo", "program": "The DFT code and UppASD 6.0.2"}, "notes": ["The spins are turned slightly, with all the electrons free to relax, and the energy is mapped on E = −Σ J e·e over pairs of unit vectors, so a positive J favours parallel spins.", "The magnons are from linear spin-wave theory without anisotropy.", "The response leaves out the U with which the crystal was relaxed.", "The Curie–Weiss temperature is much rougher than an ordering temperature, and can have the wrong sign where couplings compete.", "A coupling's neighbours are the number of such pairs that an atom of its first site has, on average.", "With the same couplings, quantum spins S would have mean-field and Curie–Weiss temperatures (S + 1)/S times as large as these classical ones.", "The remaining notes are on the crystal's structure and ground state.", "The gap in r²SCAN+U may be too narrow, but a U on Mo or W can also open a gap in a crystal that is really a metal.", "r²SCAN+U can choose the wrong magnetic order, or give one to a crystal that really has none."], "caution": "The crystal's structure or ground state is in some doubt; see the notes after the results.", "values": {"neel_temperature_K": 79, "mean_field_temperature_K": 514, "curie_weiss_temperature_K": -547, "model_keeps_the_order": true, "magnon_bandwidth_meV": 145, "fastest_magnon_speed_km_per_s": 48, "slowest_magnon_speed_km_per_s": 12, "mean_spins_with_what_they_induce_μB": {"Mo": 1.75}, "chief_couplings": [{"pair": "Mo–Mo", "distance_Å": 3.06, "neighbours": 2, "spins": "opposed", "J_meV": -68.0}, {"pair": "Mo–Mo", "distance_Å": 5.22, "neighbours": 4, "spins": "parallel", "J_meV": 0.32}, {"pair": "Mo–Mo", "distance_Å": 5.31, "neighbours": 2, "spins": "parallel", "J_meV": -2.8}]}, "structure": {"cell": {"a": 6.028, "c": 8.674}, "sites": [["Mg", "4a", 0, 0.2456, 0], ["Mg", "4c", 0.2453, 0.2453, 0.375], ["Mo", "4b", 0.5, 0.2466, 0], ["O", "8d", 0.0225, 0.2581, 0.7582], ["O", "8d", 0.2546, 0.4842, 0.9939]], "relaxed_in": "r²SCAN+U (U = 2.7 eV on Mo)", "starting_structure": "a calculated one from the Alexandria database"}, "ground_state": {"method": "r²SCAN+U", "program": "dft", "energy_above_hull_meV_per_atom": 30, "magnetic_order": "antiferromagnetic"}, "notes_on_the_results": {"notes": ["In this calculation it is an insulator.", "All of one atom's couplings add up to: Mo +133 meV. In such a sum each counts as positive where it favours this order. The model fades them out between 7 and 14 Å, and each sum is of the faded ones, though the chief couplings are given whole. In the model, parallel spins lie 137 meV per spin above this order, with the structure held.", "In the model this order is stable against every small turn, so no spiral, canting or other order lies lower.", "The response is on a k-mesh of 54 points, with a smearing of 0.05 eV.", "Moments on 4d and 5d elements, here Mo, often shrink when they're turned far, which this model leaves out.", "The remaining notes are on the crystal's structure and ground state.", "A U works against bonds between atoms of Mo or W, and favours moments in their place: in our tests with r²SCAN, it removed the pairs of MoO₂'s measured structure, and took the real La₂Mo₂O₇ from 9 to 67 meV per atom above the hull. Here such atoms have moments and lie near enough to bond, so those moments, the structure and any gap may be false, and the crystal may seem more stable than it is."]}, "run_times": {"this_property": ["r²SCAN single point (56 atoms, 36 k-points, spin-polarised, light settings): 34 s on 16 vCPUs (AMD EPYC).", "r²SCAN single point with exchange couplings (56 atoms, 54 k-points, spin-polarised): 5.3 min on 16 vCPUs (Intel Xeon).", "UppASD, classical Heisenberg Monte Carlo temperature scan with the model's ground state and spin waves (8 spins and 600 couplings per cell, supercells of some thousands of spins): 3.4 min on 2 vCPUs (AMD EPYC).", "Together these used 1.7 vCPU-hours."]}}